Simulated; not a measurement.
{"formula": "LaYIn2", "space_group": "Pmmm", "property": "electric field gradients and quadrupole couplings", "method": {"name": "r²SCAN", "program": "dft", "known_error": "In our tests on 74 crystals, none a known magnet or with a U, 83 quadrupole couplings lay typically 10% from the measured ones, but small ones can be far off, and in four salts with nearly degenerate d orbitals Fe's Mössbauer splittings were mostly 1.6 to 3 times too large."}, "notes": ["The gradients are for atoms at rest. Vzz is the tensor's principal value of largest size. A coupling is the size of eQVzz/h, for the isotope's tabulated quadrupole moment Q (Stone, IAEA, INDC(NDS)-0833, 2021).", "Spin–orbit coupling is left out, which can move the gradients at and beside In. In our tests it moved some heavy elements' by next to nothing, and Bi's in Bi₂Se₃ by over half.", "The gradients are those of the magnetic state, whose order, uneven filling of the orbitals or slight distortion can give a site a gradient or an asymmetry that the structure's symmetry forbids. Where it makes a site's atoms differ, the largest is given. An NQR line leaves out the hyperfine field of that order, which would split it."], "caution": "Some of these results are doubtful; see the notes after them.", "structure": {"cell": {"a": 3.542, "b": 4.417, "c": 7.306}, "sites": [["La", "1a", 0, 0, 0], ["Y", "1c", 0, 0, 0.5], ["In", "2t", 0.5, 0.5, 0.2766]], "relaxed_in": "r²SCAN", "starting_structure": "a calculated one from the Alexandria database"}, "values": {"sites": {"La": {"Vzz_1e21_V_per_m2": 7.4, "asymmetry": 0.08, "isotope": "139La", "quadrupole_coupling_size_MHz": 36.8, "highest_NQR_line_MHz": 7.89}, "Y": {"Vzz_1e21_V_per_m2": 2.0, "asymmetry": 0.3}, "In": {"Vzz_1e21_V_per_m2": -11.0, "asymmetry": 0.19, "Vzz_axis": "along b", "isotope": "115In", "quadrupole_coupling_size_MHz": 206, "highest_NQR_line_MHz": 34.2}}}, "ground_state": {"method": "r²SCAN", "program": "dft", "energy_above_hull_meV_per_atom": 11, "magnetic_order": "antiferromagnetic", "kind_of_order_is_decided_in_this_method": false}, "notes_on_the_results": {"notes": ["By Löwdin's projections, In's p orbital along the axis of Vzz holds 0.88 electrons, and the two across it 0.71 each on average. These counts move charge from anions to cations, so they compare only between sites with like neighbours, and to about 0.03 electron. In our tests an imbalance of under 0.2 electron followed the gradient poorly.", "At La and Y, a coarser mesh of k-points may change the gradient by up to a quarter, or by 0.04 × 10²¹ V/m² where it is small.", "The remaining notes are on the crystal's structure and ground state.", "The magnetic order is undecided, since the lowest states are too close to rank with confidence. DFT often gives a metal weak moments that the real one lacks, so this one's may not be real."]}, "run_times": {"this_property": ["r²SCAN single point with electric field gradients, 2 runs (8 atoms, spin-polarised): 46 s (780 k-points) and 79 s (1,764 k-points) on 16 vCPUs (AMD EPYC).", "r²SCAN single point (8 atoms, 980 k-points, spin-polarised): 68 s on 16 vCPUs (AMD EPYC).", "Together these used 51 vCPU-minutes."]}}